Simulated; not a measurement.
{"formula": "SrBi2Nb2O9", "space_group": "Cmc2_1", "property": "the band gap in LAK, TASK, mTASK or HLE17, semilocal stand-ins for a hybrid", "method": {"name": "a meta-GGA made for gaps, starting from the crystal as relaxed in r²SCAN", "program": "VASP 6.6.1", "settings": {"functional": "TASK"}, "run_in": "TASK", "in_general": "Each meta-GGA is self-consistent on the ground state's structure and magnetic order, without spin–orbit coupling. In our tests against measured gaps, mean errors for s–p semiconductors and wide-gap insulators were: TASK +0.1 and −0.5 eV, mTASK +0.4 and +0.5, LAK −0.2 and −2.4, HLE17 −0.3 and −1.7, and r²SCAN −0.6 and −2.5. All were low for oxides with empty d shells, and TASK averaged −0.7 in oxides and fluorides. VASP gives the levels, and our own scripts find the band edges. Any check in GPAW calls Libxc through a wrapper of our own for LAK and HLE17, and makes some of its PAW files afresh.", "caveats": ["With Tl, Pb or Bi, TASK's gaps lay 0.9 eV over the measured ones on average in our 15 tests, partly for want of spin–orbit coupling."]}, "notes": ["With Tl, Pb or Bi, TASK's gaps lay 0.9 eV over the measured ones on average in our 15 tests, partly for want of spin–orbit coupling."], "values": {"band_gap_in_TASK_in_eV": 3.25, "excess_of_the_least_direct_gap_over_the_band_gap_in_TASK_in_eV": 0}, "structure": {"cell": {"a": 24.981, "b": 5.573, "c": 5.591}, "sites": [["Sr", "4a", 0, 0.25, 0], ["Bi", "8b", 0.1998, 0.2188, 0.078], ["Nb", "8b", 0.0835, 0.2504, 0.4966], ["O", "4a", 0, 0.297, 0.4636], ["O", "8b", 0.0675, 0.0188, 0.7378], ["O", "8b", 0.0847, 0.4754, 0.1987], ["O", "8b", 0.1567, 0.1833, 0.4613], ["O", "8b", 0.2501, 0.479, 0.2829]], "relaxed_in": "r²SCAN", "starting_structure": "a calculated one from the Materials Project"}, "notes_on_the_results": {"notes": ["Band gap in TASK, by VASP, on the structure that r²SCAN gave: 3.25 eV, direct, at the zone-boundary point k = (1, 0, 0). Here k is in the reciprocal axes of the conventional cell.", "Band gap in r²SCAN itself, by our DFT code in the ground state: 2.82 eV, direct, at the zone-boundary point k = (1, 0, 0)."]}, "run_times": {"this_calculation": ["VASP, TASK ground state and band-edge search (28 atoms, 36 k-points): 14 min on 16 vCPUs (Intel Xeon)."]}}